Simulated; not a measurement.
{"formula": "AuSn4", "space_group": "Ccce", "property": "dilute substitutional solute", "of": {"solute": "Sb"}, "method": {"name": "r²SCAN supercell, relaxed in a fixed cell and corrected for its strain", "program": "dft", "known_error": "In pure non-magnetic metals, plain r²SCAN missed 22 measured heats of solution by 0.13 eV on average and up to 0.5, 32 changes of volume by 0.6 Å³ and up to 3.8, with transition metals' the worst, and 18 bindings with a vacancy by 0.07 eV and up to 0.2, and all three heats at saturation were 0.3 to 0.7 eV too high; no compound was checked."}, "notes": ["One atom of Sb took the place of one of Sn or Au in a supercell of 60 atoms that repeats every 11.9 Å, and the atoms were relaxed in the fixed cell. Each of two unlike sites was calculated.", "The values leave out spin–orbit coupling.", "The remaining notes are on the crystal's structure and ground state.", "r²SCAN puts grey tin, the reference for Sn, about 0.1 eV per atom too far below white tin, the metal (against the real difference in Mehl et al., arXiv:2010.07168). So a metal's formation energy can be about 0.1 eV too high for each Sn atom, as our fit to measured intermetallics also finds, with a wide scatter. That changes its energy above the hull only where elemental Sn is a competing phase."], "values": {"replaces": "Sn", "heat_of_solution_from_its_element_eV": 0.16, "chemical_potential_of_the_replaced_atom_for_that_heat_from_its_element_eV": 0.0, "heat_of_solution_at_saturation_eV": 0.21, "change_of_volume_Å3_per_solute_atom": 2.3}, "structure": {"origin_choice": 2, "cell": {"a": 6.577, "b": 11.853, "c": 6.538}, "sites": [["Au", "4a", 0, 0.25, 0.25], ["Sn", "16i", 0.1647, 0.1194, 0.5852]], "relaxed_in": "r²SCAN", "starting_structure": "a measured one from the Crystallography Open Database"}, "ground_state": {"method": "r²SCAN", "program": "dft", "energy_above_hull_meV_per_atom": 85, "magnetic_order": "none"}, "notes_on_the_results": {"notes": ["Its heat of solution on Sn is 0.16 eV, counted from rhombohedral Sb (space group R-3m). By these energies the host lies above a mixture of other phases, and so can't grow in equilibrium. The conditions that those would set stand in for its growth, with a chemical potential, counted from the element at 0 K, of 0.00 eV for Sn. The heat would be 0.79 eV on Au. At saturation the heat on Sn is 0.21 eV, with chemical potentials, counted from the elements at 0 K, of −0.05 eV for Sb and 0.00 eV for Sn, in equilibrium with elemental Sn, solid Au₂Sn₃ from our own calculations and solid AuSnSb (structure by analogy). That heat depends on how stable solid Au₂Sn₃ and solid AuSnSb really are, for which only a predicted structure was used. The higher the heat at saturation, the less dissolves. The host lies 85 meV per atom above its competing phases of other formulas, and is taken as level with them for the chemical potentials, which is a convention: setting them by the host and some of those phases could move a heat by many times that much.", "With the Sb on Sn, relaxing moves the nearest atoms: 2 Au by 0.02 Å inwards on average; 6 Sn by 0.02 Å outwards on average. The Sb ends 0.07 Å off the site, and as nearest neighbours has 2 Au at 2.90 to 2.94 Å and 6 Sn at 3.02 to 3.50 Å. By the cell's stress and the host's bulk modulus, each atom of Sb would swell the crystal by 2.3 Å³, or 9% of a mean atom's volume. This state has no moments, and no run started with one on the solute.", "On Au the Sb would change the volume by +19.3 Å³, and has 8 Sn at 3.12 Å.", "No site between the atoms was calculated. Each cell was relaxed again after the Sb had been pushed 0.3 Å off its place, so that no symmetry could hold it. That gained no more than 0.02 eV. A lower form may still have been missed. Zero-point motion and the entropy of vibrations are left out.", "The remaining notes are on the crystal's structure and ground state.", "The crystal's relaxation began in space group Aea2 with 10 atoms in the primitive cell, and ended within 0.03 Å of the higher symmetry of space group Ccce."]}, "run_times": {"this_property": ["Choice of a supercell: 2 s on 16 vCPUs (Intel Xeon).", "r²SCAN single point, 5 runs: from 13 s (10 atoms, 750 k-points) to 6.9 min (60 atoms, 5×5×5 k-mesh) on 16 vCPUs (AMD EPYC), summing to 11 min.", "r²SCAN relaxation in a fixed cell, 6 runs (60 atoms, 16 k-points): from 62 s (4 steps) to 2.3 min (5 steps) on 16 vCPUs (AMD EPYC), summing to 11 min.", "Together these used 5.9 vCPU-hours.", "Its runs, timed or not, include those on the perfect crystal, but not any shared ones behind its elements' energies and its competing phases."]}}